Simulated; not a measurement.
{"material": "amorphous SiO₂/largely crystalline HfO₂ with an oxide layer of 75% W and 25% Na", "family": "dipole layers between amorphous silica and largely crystalline hafnia", "design": {"dopant": "W", "codopant": "Na", "share": 25}, "added_cations_1e14_per_cm2": {"Na": 1.81, "W": 5.44}, "method": "Learned potentials made this structure. NEP89 quenched the two films, and PET-MAD relaxed them, and then, with every mass set to 25 u, melted the middle of the stack at 5000 K, held it at 3200 K for 4.5 ps, cooled it to 1400 K in 9 ps and then to 100 K, and relaxed it. r²SCAN at 500 eV (PAW, Γ point, dipole correction) then relaxed it for up to 12 steps, towards 0.12 eV/Å. Atoms tagged 0 stayed where the potentials put them, and those tagged 2 moved as one body. The undoped stacks' and crystalline oxides' values were calculated beforehand in the DFT code, with the same PAW files. A threshold shift is the vacuum step of a blank, which is the same stack with a layer of HfO₂, less this stack's.", "check_against_measurements": "This method missed its check: for six elements, differences between mean shifts were 0.32 V off, where 0.25 was allowed and predicting no change gives 0.44. That supports a large change's direction, and not its size. The other quantities are unchecked. No measured shift was compared for Na. No measured shift was compared for W.", "limits": "There is no silicon channel, gate metal or fixed charge, and the layer was put at the interface by hand. The potentials have no explicit long-range electrostatics. PET-MAD's energies favour large dipoles more than r²SCAN's do, so it probably exaggerates differences between layers. The slab's free faces can set its gap. The melt's height is fixed by an assumed volume for each oxide, which the added thickness mostly repeats.", "note": "This is one small glass. Its step scatters from glass to glass by 0.6 to 1.2 V, depending on the layer, so only the mean of many is a prediction. A state's shares are as the DFT code divides it among the atoms, and another division would give other shares.", "zero_of_the_shifts": "The blank only adds HfO₂ to HfO₂, which should shift nothing, yet its vacuum step lies 0.26 ± 0.05 V from that of the stack with no layer, for an unknown cause. So the zero of these shifts is unsure by about that much, and those from the blank were mostly more negative than the measured ones.", "threshold_shift_of_all_cells_V": {"mean": -0.614, "standard_error": 0.08, "cells": 126, "mean_from_the_stack_with_no_layer": -0.355}, "r2SCAN": {"vacuum_step_hafnia_less_silica_eV": -1.604, "slab_gap_eV": 3.263, "highest_filled_state_shares": {"Si": 0.0, "O": 0.97, "Hf": 0.0, "W": 0.02, "Na": 0.0}, "lowest_empty_state_shares": {"Si": 0.0, "O": 0.37, "Hf": 0.08, "W": 0.55, "Na": 0.0}, "threshold_shift_V": 0.208, "largest_force_left_eV_per_angstrom": 0.092, "dopants": {"Na": {"effective_coordination_number": 4.31, "oxygen_bond_angstrom": 2.4, "share_of_its_oxygens_on_Si": 0.11, "share_of_its_oxygens_on_Hf": 0.11}, "W": {"effective_coordination_number": 4.14, "oxygen_bond_angstrom": 1.814, "share_of_its_oxygens_on_Si": 0.0, "share_of_its_oxygens_on_Hf": 0.56}}, "Si_O_Si_bridges": 48, "oxygens_on_one_Si": 0, "O_O_bonds": 0}, "structure_from_the_learned_potentials": {"cell_angstrom": [10.5, 10.5, 30.0], "elements": "Si O O Si O O O O O O O O O O Si O O O O Si O Si O Si O O O Si O O Si O Si Si O O O O O Si O O Si Si Si Si Si O O O O O O Si Si O O O Si Si Si Si O O O O O O Si Si O O O O Hf O O Hf Hf O O Hf O O O O O Hf Hf O O Hf Hf O O Hf O O O O O Hf O O O Hf Hf Hf O O Hf O O O Hf O O O O O O O O Hf O Hf Hf Hf Hf O O O O O O O O Hf Hf Hf Hf O O O O O O O O W O Na O Na O W W O O O O O O O O O O O W W W", "tags": "100111110011010010000000101011011001100100010100000110010011110011111001221221222221111112221121211121212221121212221122112211212111221212221111111111111111111111111111111", "positions_angstrom": [[5.358, 5.219, 9.863], [6.033, 1.217, 6.266], [3.886, 8.082, 8.581], [3.201, 4.356, 11.77], [1.31, 1.169, 11.916], [0.159, 6.668, 11.674], [10.296, 0.367, 9.783], [6.743, 4.53, 10.409], [4.447, 2.524, 7.992], [1.002, 2.716, 5.229], [3.382, 2.857, 12.387], [7.583, 2.184, 11.213], [8.086, 0.843, 7.951], [1.312, 7.9, 9.602], [3.244, 1.565, 8.522], [6.092, 9.52, 7.798], [1.578, 4.504, 11.652], [9.304, 9.105, 8.0], [6.905, 5.936, 5.994], [1.547, 9.244, 5.832], [5.449, 5.414, 8.244], [9.769, 4.477, 8.461], [0.288, 3.91, 7.361], [2.596, 6.413, 5.956], [6.504, 0.028, 12.353], [10.462, 9.365, 5.553], [7.912, 10.15, 10.206], [6.982, 0.121, 6.968], [8.828, 4.858, 19.014], [4.011, 4.399, 10.331], [2.14, 1.703, 5.844], [0.632, 1.289, 14.906], [4.21, 7.03, 11.922], [4.805, 9.402, 8.769], [7.857, 9.764, 5.899], [8.831, 3.374, 9.204], [2.718, 7.602, 11.661], [8.753, 5.523, 7.771], [1.642, 5.239, 5.357], [2.878, 1.501, 11.644], [5.622, 3.816, 6.093], [9.032, 7.354, 5.937], [8.516, 5.862, 6.207], [7.786, 0.597, 11.536], [4.952, 2.414, 6.441], [0.119, 0.21, 11.4], [9.152, 8.893, 6.365], [4.192, 6.049, 5.936], [2.104, 0.169, 5.291], [2.278, 7.878, 5.25], [9.487, 4.816, 5.346], [2.894, 1.816, 10.051], [0.616, 9.208, 11.793], [5.515, 5.344, 6.608], [2.284, 7.912, 8.333], [5.241, 9.518, 10.298], [2.138, 6.531, 7.51], [2.01, 1.713, 7.48], [8.947, 10.374, 8.968], [1.194, 7.817, 11.206], [0.146, 5.121, 11.185], [8.077, 3.617, 10.631], [3.814, 0.082, 8.359], [1.738, 9.137, 7.436], [0.189, 5.175, 9.571], [9.253, 0.487, 12.246], [5.158, 6.648, 10.639], [3.846, 0.277, 12.074], [5.128, 9.788, 11.884], [0.465, 4.179, 5.771], [3.65, 2.209, 5.494], [4.942, 8.328, 12.613], [7.316, 10.112, 24.705], [2.068, 3.101, 24.722], [7.599, 8.403, 20.634], [2.068, 10.106, 24.71], [4.512, 6.598, 24.771], [2.244, 8.336, 20.676], [5.941, 3.102, 23.231], [9.756, 3.105, 24.768], [7.316, 3.109, 24.698], [0.696, 10.107, 23.238], [9.757, 6.609, 24.762], [6.177, 8.343, 19.158], [3.408, 10.117, 20.96], [0.817, 1.367, 19.343], [8.744, 6.678, 20.762], [2.336, 1.419, 20.683], [7.55, 4.891, 20.609], [2.068, 6.609, 24.721], [4.512, 3.096, 24.766], [0.698, 3.108, 23.247], [2.265, 4.751, 20.614], [8.711, 3.098, 20.864], [10.081, 4.856, 22.953], [7.067, 1.397, 17.194], [2.104, 8.354, 22.759], [0.913, 3.138, 21.102], [8.526, 1.81, 15.848], [0.943, 10.039, 21.106], [7.353, 8.356, 22.754], [10.17, 6.579, 19.278], [10.079, 8.358, 22.947], [0.889, 8.376, 19.195], [2.107, 4.859, 22.766], [8.611, 8.357, 24.336], [3.36, 1.349, 24.344], [7.591, 1.38, 20.614], [1.011, 6.607, 21.081], [7.354, 4.864, 22.75], [10.121, 3.165, 19.366], [4.511, 10.099, 24.769], [6.242, 6.746, 21.096], [9.757, 10.107, 24.762], [8.607, 1.356, 24.332], [7.351, 1.357, 22.747], [10.064, 6.916, 17.175], [3.739, 8.32, 19.294], [10.08, 1.36, 22.948], [4.824, 1.35, 22.947], [6.2, 10.072, 21.109], [3.48, 3.181, 20.906], [4.83, 4.853, 22.956], [3.36, 8.348, 24.344], [3.744, 1.371, 19.209], [4.78, 10.094, 19.494], [8.608, 4.856, 24.336], [10.275, 10.098, 19.352], [5.942, 10.102, 23.236], [8.755, 10.168, 20.717], [9.431, 5.164, 15.205], [10.403, 10.417, 17.254], [2.104, 1.361, 22.759], [4.828, 8.35, 22.953], [9.257, 8.787, 15.297], [7.318, 6.608, 24.715], [6.212, 3.01, 20.992], [0.698, 6.607, 23.244], [5.947, 6.603, 23.241], [3.363, 4.85, 24.349], [4.966, 3.034, 19.284], [2.036, 5.905, 17.039], [6.224, 1.086, 19.104], [3.571, 6.308, 20.507], [9.247, 4.338, 11.566], [4.29, 4.699, 15.76], [4.825, 6.479, 17.696], [0.223, 2.94, 17.294], [6.052, 3.063, 17.566], [8.496, 8.368, 16.796], [0.878, 7.045, 14.542], [0.876, 9.368, 14.373], [8.886, 8.414, 18.838], [6.454, 5.098, 16.501], [3.893, 5.576, 12.64], [3.936, 0.738, 16.057], [0.42, 5.871, 15.716], [3.025, 2.277, 16.457], [1.509, 4.286, 15.321], [4.201, 10.122, 17.418], [7.469, 9.875, 17.098], [0.821, 4.868, 19.205], [7.348, 7.136, 16.457], [3.106, 10.346, 14.836], [5.855, 5.016, 19.45], [3.326, 4.088, 18.486], [5.635, 1.118, 15.621], [8.705, 1.595, 18.725], [5.018, 6.823, 19.353], [10.231, 1.493, 16.348], [2.874, 4.323, 16.631]]}, "structure_after_r2SCAN": {"cell_angstrom": [10.5, 10.5, 30.0], "elements": "Si O O Si O O O O O O O O O O Si O O O O Si O Si O Si O O O Si O O Si O Si Si O O O O O Si O O Si Si Si Si Si O O O O O O Si Si O O O Si Si Si Si O O O O O O Si Si O O O O Hf O O Hf Hf O O Hf O O O O O Hf Hf O O Hf Hf O O Hf O O O O O Hf O O O Hf Hf Hf O O Hf O O O Hf O O O O O O O O Hf O Hf Hf Hf Hf O O O O O O O O Hf Hf Hf Hf O O O O O O O O W O Na O Na O W W O O O O O O O O O O O W W W", "tags": "100111110011010010000000101011011001100100010100000110010011110011111001221221222221111112221121211121212221121212221122112211212111221212221111111111111111111111111111111", "positions_angstrom": [[5.386, 5.214, 9.861], [6.033, 1.217, 6.266], [3.886, 8.082, 8.581], [3.228, 4.348, 11.759], [1.317, 1.165, 11.925], [0.19, 6.658, 11.682], [10.3, 0.364, 9.785], [6.775, 4.537, 10.409], [4.447, 2.524, 7.992], [1.002, 2.716, 5.229], [3.397, 2.851, 12.387], [7.601, 2.182, 11.208], [8.086, 0.843, 7.951], [1.317, 7.899, 9.605], [3.244, 1.565, 8.522], [6.092, 9.52, 7.798], [1.61, 4.5, 11.617], [9.304, 9.105, 8.0], [6.905, 5.936, 5.994], [1.547, 9.244, 5.832], [5.449, 5.414, 8.244], [9.769, 4.477, 8.461], [0.288, 3.91, 7.361], [2.596, 6.413, 5.956], [6.511, 0.032, 12.349], [10.462, 9.365, 5.553], [7.917, 10.15, 10.203], [6.982, 0.121, 6.968], [8.876, 4.94, 19.087], [4.053, 4.38, 10.333], [2.14, 1.703, 5.844], [0.742, 1.347, 15.0], [4.231, 7.027, 11.912], [4.805, 9.402, 8.769], [7.857, 9.764, 5.899], [8.848, 3.365, 9.205], [2.742, 7.604, 11.651], [8.753, 5.523, 7.771], [1.642, 5.239, 5.357], [2.883, 1.499, 11.64], [5.622, 3.816, 6.093], [9.032, 7.354, 5.937], [8.516, 5.862, 6.207], [7.794, 0.596, 11.531], [4.952, 2.414, 6.441], [0.129, 0.204, 11.398], [9.152, 8.893, 6.365], [4.192, 6.049, 5.936], [2.104, 0.169, 5.291], [2.278, 7.878, 5.25], [9.487, 4.816, 5.346], [2.884, 1.819, 10.05], [0.635, 9.206, 11.791], [5.515, 5.344, 6.608], [2.284, 7.912, 8.333], [5.253, 9.513, 10.295], [2.138, 6.531, 7.51], [2.01, 1.713, 7.48], [8.95, 10.375, 8.966], [1.214, 7.814, 11.205], [0.171, 5.118, 11.175], [8.101, 3.614, 10.633], [3.814, 0.082, 8.359], [1.738, 9.137, 7.436], [0.188, 5.185, 9.566], [9.262, 0.474, 12.244], [5.178, 6.642, 10.635], [3.85, 0.268, 12.056], [5.137, 9.784, 11.877], [0.465, 4.179, 5.771], [3.65, 2.209, 5.494], [4.96, 8.324, 12.607], [7.375, 10.204, 24.771], [2.128, 3.193, 24.788], [7.655, 8.494, 20.699], [2.128, 10.198, 24.776], [4.571, 6.69, 24.837], [2.304, 8.424, 20.735], [6.0, 3.194, 23.296], [9.815, 3.197, 24.834], [7.375, 3.201, 24.764], [0.755, 10.199, 23.304], [9.817, 6.701, 24.828], [6.248, 8.407, 19.204], [3.462, 10.21, 21.019], [0.878, 1.449, 19.431], [8.797, 6.77, 20.824], [2.406, 1.511, 20.751], [7.605, 4.973, 20.676], [2.127, 6.701, 24.786], [4.571, 3.188, 24.832], [0.757, 3.2, 23.313], [2.32, 4.842, 20.688], [8.776, 3.191, 20.95], [10.14, 4.948, 23.019], [7.157, 1.503, 17.256], [2.164, 8.446, 22.824], [0.977, 3.227, 21.172], [8.649, 1.93, 15.947], [0.998, 10.117, 21.175], [7.412, 8.448, 22.819], [10.225, 6.663, 19.342], [10.138, 8.45, 23.013], [0.954, 8.464, 19.254], [2.167, 4.951, 22.831], [8.67, 8.449, 24.401], [3.419, 1.441, 24.409], [7.649, 1.476, 20.678], [1.063, 6.704, 21.146], [7.413, 4.956, 22.815], [10.186, 3.254, 19.452], [4.57, 10.191, 24.835], [6.288, 6.842, 21.158], [9.816, 10.199, 24.827], [8.666, 1.448, 24.398], [7.41, 1.449, 22.813], [10.102, 6.994, 17.241], [3.806, 8.419, 19.357], [10.139, 1.452, 23.014], [4.884, 1.442, 23.013], [6.253, 10.161, 21.165], [3.541, 3.281, 20.962], [4.889, 4.945, 23.022], [3.419, 8.44, 24.41], [3.807, 1.458, 19.274], [4.841, 10.19, 19.552], [8.667, 4.948, 24.401], [10.335, 10.182, 19.432], [6.001, 10.194, 23.302], [8.807, 10.261, 20.784], [9.431, 5.26, 15.283], [10.478, 10.512, 17.345], [2.163, 1.453, 22.825], [4.887, 8.442, 23.019], [9.355, 8.883, 15.381], [7.377, 6.7, 24.78], [6.27, 3.103, 21.043], [0.758, 6.699, 23.31], [6.006, 6.695, 23.307], [3.422, 4.942, 24.415], [5.022, 3.123, 19.32], [2.006, 5.922, 17.117], [6.296, 1.182, 19.155], [3.615, 6.403, 20.547], [9.279, 4.324, 11.566], [4.259, 4.783, 15.824], [4.876, 6.57, 17.75], [0.38, 3.038, 17.384], [6.118, 3.167, 17.619], [8.556, 8.463, 16.859], [0.917, 7.109, 14.582], [0.984, 9.43, 14.414], [8.942, 8.505, 18.905], [6.464, 5.203, 16.442], [3.91, 5.573, 12.631], [4.069, 0.81, 16.073], [0.441, 5.947, 15.761], [3.106, 2.32, 16.475], [1.508, 4.366, 15.335], [4.322, 10.228, 17.464], [7.555, 9.99, 17.164], [0.872, 4.955, 19.288], [7.381, 7.272, 16.473], [3.275, 10.394, 14.846], [5.897, 5.111, 19.526], [3.364, 4.153, 18.519], [5.762, 1.228, 15.654], [8.778, 1.702, 18.806], [5.079, 6.906, 19.405], [10.349, 1.589, 16.44], [2.855, 4.345, 16.68]]}, "run_times": ["melt and quench of 2 cells with the learned potential PET-MAD, 64 runs (171 atoms): 2,325 to 6,696 s each on 4 vCPUs (AMD EPYC, Intel Xeon).", "r²SCAN relaxation, 127 runs (171 atoms): 141 to 1,203 s each on 16 vCPUs (AMD EPYC, Intel Xeon).", "HSE06 single point, 4 runs (171 atoms): 728 to 1,085 s each on 16 vCPUs (AMD EPYC, Intel Xeon)."]}